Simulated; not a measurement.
{"material": "CaCo2Si2", "structure_type": "space group I4/mmm", "space_group": "I4/mmm (139)", "method": "Plane-wave PAW DFT, on a perfect, fully ordered crystal. r²SCAN, PBEsol and RPBE each relaxed it at 0 K within its space group, and searched its primitive cell for a lower electronic or magnetic state. Each keeps its own lattice. The main method is r²SCAN, whose lattice and moments any further method takes, with no such search. Spin–orbit coupling is left out unless it's named. Each film or square line is a flawless single crystal at 295 K, with the bulk's bands, and with walls that are assumed to scatter every electron diffusely. Grain boundaries, liners, surface states and confinement are left out, so the narrowest widths only show that model's limit. It's solved in the relaxation-time approximation, in which each state takes the transport time of the nearest patch of the Fermi surface in the bulk's full Boltzmann solution for scattering by phonons. A mean is over 192 evenly spread orientations, as for long grains in series.", "lab_check": "This model passed its lab check on elemental metals' films. With diffuse faces the main method differed from 16 measured rises in resistivity of thin single-crystal films, of 6 elemental metals and nearly all from one laboratory, by 39% on average (12 too low), where our limit for passing is 50%, and gave about half of the one magnet's. It differed from 12 less certain values by a factor of 1.5 on average. An earlier study of this model missed a stricter limit on more films. Lines are unchecked. No compound has a firm check.", "conventional_cell_by_method": {"r²SCAN": {"a_A": 3.8656, "c_A": 9.8806}, "PBEsol": {"a_A": 3.8451, "c_A": 9.81}, "RPBE": {"a_A": 3.9273, "c_A": 10.0031}}, "primitive_cell_in_r²SCAN": {"vectors_A": [[-1.9328, 1.9328, 4.9403], [1.9328, -1.9328, 4.9403], [1.9328, 1.9328, -4.9403]], "fractional_sites": [["Ca", 0.0, 0.0, 0.0], ["Co", 0.75, 0.25, 0.5], ["Co", 0.25, 0.75, 0.5], ["Si", 0.3663, 0.3663, 0.0], ["Si", 0.6337, 0.6337, 0.0]]}, "largest_difference_from_a_fuller_solution_on_the_Cartesian_axes_at_5_to_20_nm_percent": {"r²SCAN": 0.8, "PBEsol": 0.7, "RPBE": 0.7}, "widths_nm": [2, 3, 4, 5, 7, 10, 15, 20, 30, 50], "mean_resistivity_uohm_cm": {"r²SCAN": {"bulk": 12.1, "film": [46.6, 36.5, 31.0, 27.6, 23.4, 20.2, 17.5, 16.1, 14.7, 13.5], "line": [93.0, 66.5, 53.1, 45.0, 35.6, 28.5, 22.8, 20.0, 17.2, 15.0]}, "PBEsol": {"bulk": 12.1, "film": [44.3, 34.8, 29.7, 26.5, 22.6, 19.6, 17.1, 15.8, 14.5, 13.4], "line": [86.3, 62.0, 49.8, 42.3, 33.7, 27.1, 22.0, 19.4, 16.8, 14.8]}, "RPBE": {"bulk": 13.2, "film": [47.1, 37.0, 31.7, 28.3, 24.2, 21.0, 18.4, 17.0, 15.6, 14.6], "line": [90.9, 65.5, 52.6, 44.8, 35.7, 28.9, 23.5, 20.8, 18.1, 16.0]}}, "least_and_most_of_the_orientations_tried_in_r²SCAN_uohm_cm": {"film": {"5 nm": [16.9, 35.3], "10 nm": [13.0, 25.2], "20 nm": [10.6, 19.6]}, "line": {"5 nm": [28.4, 59.4], "10 nm": [18.4, 36.3], "20 nm": [13.2, 24.7]}}, "by_top_face_in_r²SCAN_uohm_cm": {"(001), with the current along [100]": {"film": {"5 nm": 35.1, "10 nm": 25.2, "20 nm": 19.6}, "line": {"5 nm": 59.2, "10 nm": 36.2, "20 nm": 24.6}}, "(001), with the current at right angles to [100]": {"film": {"5 nm": 35.1, "10 nm": 25.2, "20 nm": 19.6}, "line": {"5 nm": 59.2, "10 nm": 36.2, "20 nm": 24.6}}, "(100), with the current along [010]": {"film": {"5 nm": 32.1, "10 nm": 23.4, "20 nm": 18.6}, "line": {"5 nm": 59.2, "10 nm": 36.2, "20 nm": 24.6}}, "(100), with the current at right angles to [010]": {"film": {"5 nm": 16.9, "10 nm": 13.0, "20 nm": 10.6}, "line": {"5 nm": 28.4, "10 nm": 18.4, "20 nm": 13.2}}, "(110), with the current along [1-10]": {"film": {"5 nm": 28.3, "10 nm": 21.4, "20 nm": 17.6}, "line": {"5 nm": 51.2, "10 nm": 32.6, "20 nm": 23.1}}, "(110), with the current at right angles to [1-10]": {"film": {"5 nm": 18.7, "10 nm": 13.7, "20 nm": 10.9}, "line": {"5 nm": 28.7, "10 nm": 18.6, "20 nm": 13.3}}, "(101), with the current along [010]": {"film": {"5 nm": 34.4, "10 nm": 24.4, "20 nm": 19.0}, "line": {"5 nm": 59.4, "10 nm": 36.3, "20 nm": 24.7}}, "(101), with the current at right angles to [010]": {"film": {"5 nm": 21.7, "10 nm": 15.3, "20 nm": 11.9}, "line": {"5 nm": 32.3, "10 nm": 20.5, "20 nm": 14.6}}, "(111), with the current along [1-10]": {"film": {"5 nm": 28.4, "10 nm": 21.5, "20 nm": 17.7}, "line": {"5 nm": 51.2, "10 nm": 32.6, "20 nm": 23.1}}, "(111), with the current at right angles to [1-10]": {"film": {"5 nm": 19.1, "10 nm": 14.1, "20 nm": 11.3}, "line": {"5 nm": 31.7, "10 nm": 20.0, "20 nm": 14.1}}}, "mean_resistivity_of_a_10_nm_line": {"range_across_methods_as_percent_of_their_mean": 6.2, "over_copper's_in_the_same_functional": {"r²SCAN": 3.5, "PBEsol": 3.38, "RPBE": 3.33}}, "mean_resistivity_of_a_5_nm_line": {"range_across_methods_as_percent_of_their_mean": 6.0, "over_copper's_in_the_same_functional": {"r²SCAN": 3.1, "PBEsol": 2.95, "RPBE": 2.9}}, "run_times": ["r²SCAN relaxation of the crystal, with a search for lower electronic states, in the DFT code (5 atoms): 440 s on 32 vCPUs (AMD EPYC 9755).", "PBEsol relaxation of the crystal, with a search for lower electronic states, in the DFT code (5 atoms): 114 s on 32 vCPUs (AMD EPYC).", "RPBE relaxation of the crystal, with a search for lower electronic states, in the DFT code (5 atoms): 210 s on 32 vCPUs (AMD EPYC 9755).", "r²SCAN phonons and phonon-limited resistivity, in the DFT code (5 atoms): 118 s on one H100.", "PBEsol phonons and phonon-limited resistivity, in the DFT code (5 atoms): 116 s on one H100.", "RPBE phonons and phonon-limited resistivity, in the DFT code (5 atoms): 85 s on one H100."]}